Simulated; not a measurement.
{"formula": "Hf4CoZn3", "space_group": "P4/mmm", "property": "magnetic moments under pressure", "method": {"name": "r²SCAN, from cells of slightly less and more volume with the shape and atoms relaxed, at 0 K", "program": "dft", "known_error": "In our tests of r²SCAN on three strongly magnetic metals, the net moment's fall with pressure was within 12% of the measured one in two of them, but three times too small in YFe₂, and in 29 crystals whose d ln m/d ln V was 1 or more, another meta-GGA found no magnetic order in half, and typically differed by a factor of two in the rest."}, "notes": ["The values leave out spin–orbit coupling.", "The remaining notes are on the crystal's structure and ground state.", "r²SCAN puts the magnetic metals Cr, Fe and Co too low in energy beside many of their compounds, so one that has been made can seem unstable, most of all where that element is among its competing phases.", "r²SCAN can give a metal moments that are too large, or that the real one lacks, and can choose the wrong order."], "caution": "The crystal's structure or ground state is in some doubt; see the notes after the results.", "values": {"log_moment_slope_with_log_volume": 1.32, "hydrostatic_bulk_modulus_GPa": 129}, "structure": {"cell": {"a": 3.236, "c": 13.168}, "sites": [["Hf", "2g", 0, 0, 0.118], ["Hf", "2g", 0, 0, 0.3728], ["Co", "1c", 0.5, 0.5, 0], ["Zn", "1d", 0.5, 0.5, 0.5], ["Zn", "2h", 0.5, 0.5, 0.2454]], "relaxed_in": "r²SCAN", "starting_structure": "a calculated one from the Alexandria database"}, "ground_state": {"method": "r²SCAN", "program": "dft", "energy_above_hull_meV_per_atom": 23, "magnetic_order": "ferromagnetic", "kind_of_order_is_decided_in_this_method": false}, "notes_on_the_results": {"notes": ["With 2% less and more volume (steps of 0.02 in ln V), and the shape and atoms relaxed, in the same magnetic order, the pressure changes by +2.69 and −2.47 GPa, which is a bulk modulus of 129 GPa. Each 1% of volume changes a by 0.31% and c by 0.39%.", "The integral of the spin density's size, which is 0.26 μB per atom, changes by −2.57% when squeezed and by +2.72% when stretched, so d ln m/d ln V is 1.32. The net moment changes by −0.035 and +0.035 μB per formula unit.", "The remaining notes are on the crystal's structure and ground state.", "The magnetic order is undecided, since the lowest states are too close to rank with confidence."]}, "run_times": {"this_property": ["r²SCAN relaxation in a fixed cell, 5 runs (8 atoms, 676 k-points, spin-polarised): from 18 s (3 steps) to 61 s (2 steps) on 16 vCPUs, summing to 3.1 min."]}}